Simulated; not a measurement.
{"formula": "Cs2Se5", "space_group": "C2/m", "property": "refractive index and optical absorption", "method": {"name": "r²SCAN+rVV10 by independent particles, moved to HSE06's gap, without excitons, local fields, phonons or spin–orbit coupling", "program": "dft", "known_error": "In our tests on 54 crystals with direct gaps over 1.2 eV, it missed the refractive index measured below the gap by 3% on average, while Abbe numbers were about a quarter too high, and absorption near the edge was often only half the measured."}, "notes": ["The onsets share the error of HSE06's gap. In our tests on 150 semiconductors to which it gave 1 to 4 eV, HSE06 missed the measured gap by 0.3 eV on average, and was up to about 1 eV too narrow in ionic ones.", "Coordinates of k are in the reciprocal axes of the conventional cell.", "The remaining notes are on the crystal's structure and ground state.", "The gap in r²SCAN+rVV10 is typically 20 to 30% too narrow, by our tests."], "caution": "Some of these results are doubtful; see the notes after them.", "structure": {"cell": {"a": 11.621, "b": 8.693, "c": 5.202, "beta": 116.92}, "sites": [["Cs", "4i", 0.3179, 0, 0.6347], ["Se", "2a", 0, 0, 0], ["Se", "8j", 0.0761, 0.2194, 0.7446]], "relaxed_in": "r²SCAN+rVV10", "starting_structure": "a calculated one from the Alexandria database"}, "values": {"refractive_index_at_long_wavelengths": 2.79, "electronic_permittivity": 7.77, "refractive_index_at_589_nm": 3.74, "refractive_index_at_589_nm_by_polarisation": {"nearly perpendicular to the bc plane": 2.82, "along b": 4.09, "at 7° from c": 4.19}, "birefringence_at_long_wavelengths": 0.728, "birefringence_at_589_nm": 1.37, "abbe_number": null, "onset_of_direct_absorption_at_1_per_μm_eV": 1.68, "onset_above_band_gap_eV": 0.06, "onset_of_direct_absorption_at_10_per_μm_eV": 2.02, "direct_absorption_at_589_nm_per_μm": 14, "efficiency_of_an_ideal_solar_cell_0.5_μm_thick_by_direct_absorption_percent": 27.4}, "ground_state": {"method": "r²SCAN+rVV10", "program": "dft", "energy_above_hull_meV_per_atom": 10, "magnetic_order": "none"}, "notes_on_the_results": {"notes": ["Every transition is moved up by 0.49 eV, which makes the least direct gap 1.65 eV, as in HSE06. The band gap in HSE06 is 1.62 eV, and without phonons nothing is absorbed between the two.", "The transition across r²SCAN+rVV10's least direct gap, at the zone-boundary point k = (1, 0, −0.5), is allowed: its Kane energy 2|p|²/m is 1.29 eV, as a mean over polarisations.", "Some polarisation reaches 1 per μm at 1.65 eV, and at 1.98 eV all of them do, a spread of 0.33 eV. The first polarisation lies at 18° from a and the last nearly perpendicular to the ab plane, 81° apart.", "Up to 9 eV, the mean ε₂, smoothed by 0.1 eV, has peaks of 14 at 2.7 eV, 6.2 at 3.6 eV, 6.4 at 4.9 eV and 4.9 at 7.2 eV.", "Light of 589 nm lies above the direct gap, so the index there is the real part of a complex one, which we haven't tested and which can change fast with the wavelength. The mean index rises by 0.1218 from 656 to 486 nm, for an Abbe number of 22.5, which doesn't count, since the crystal absorbs at or near those wavelengths.", "Sunlight (AM1.5G) offers 24.7 mA/cm² above the band gap of 1.62 eV, of which a film 500 nm thick on a mirror, with no reflection at its front, absorbs 22.5. With only the radiative loss of a perfect absorber with that gap, a film's efficiency would be 27.4%.", "The remaining notes are on the crystal's structure and ground state.", "The crystal lies 10 meV per atom above another structure of this formula, one from the Materials Project in space group P2_12_12_1."]}, "run_times": {"this_property": ["HSE06 single point with band energies (7 atoms, 75 k-points, bands at 7 k-points): 24 s on 16 vCPUs (Intel Xeon).", "r²SCAN+rVV10 single point with independent-particle optics (7 atoms, 80 k-points, 20-point k-mesh for the optics, 90 bands, k·p interpolation between the k-points): 55 s on 4 vCPUs (Intel Xeon).", "r²SCAN+rVV10 single point with independent-particle optics (7 atoms, 80 k-points, 1 k-point for the optics, 13 empty bands): 26 s on 4 vCPUs (Intel Xeon).", "Together these used 12 vCPU-minutes."]}}